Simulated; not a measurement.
{"formula": "NaPrGeS4", "space_group": "P2_1/m", "property": "orbital make-up of the electronic states", "method": {"name": "r²SCAN, with Löwdin's projections of the states", "program": "our DFT code", "known_error": "In our tests on 61 crystals, our DFT code and VASP agreed within 0.05 eV on a centre and 1 point on a share nine times in ten, but another choice of orbitals often changes a share by 10 to 60% of itself, and typically moves a centre by 0.1 eV, or by 0.3 for an early metal's d and 0.7 for a metal's p."}, "notes": ["Our DFT code projects the states on free atoms' orbitals, made orthogonal by Löwdin's method, and our own script averages over energy, so counts and shares are approximate.", "A shell's centre is the mean energy of the middle 80% of its filled states, over all its element's atoms, and its marks are the means around their 10% and 90% points. Its count includes its share of the bonds, so a formally empty shell has one too.", "Energies are from the valence-band top, and states are counted down to −17 eV. A shell may have gaps between its marks, so its centre is a mean and needn't be a level. Weight in a distant band can pull a mark far out, and the centre too.", "The shares of the highest filled and the lowest empty state are means over any states that are degenerate with them. Those within 0.3 eV can differ, since a flatter band nearby can outweigh that state.", "The rest of the states lies in shells that aren't named, such as most elements' outer s, or in no orbital, as between the atoms. Most metals' empty p shells aren't projected on, so their neighbours' counts and shares take in part of that weight.", "The d shell of Pr is wide enough to take in part of the neighbours' states, so its weight in the filled states can be too high.", "The remaining notes are on the crystal's structure and ground state.", "Pr is calculated as trivalent, with its 4f electrons held in the core, so their moment and levels are left out. Its PAW file is pslibrary's, regenerated with an added f projector that was set by agreement with VASP.", "The gap in r²SCAN is usually too narrow, but the 4f levels that are left out, above all Pr's and Tb's, can really lie inside a wide gap, and make the real one narrower still."], "structure": {"cell": {"a": 6.63, "b": 6.66, "c": 8.008, "beta": 105.78}, "sites": [["Na", "2e", 0.2503, 0.25, 0.0626], ["Pr", "2e", 0.2272, 0.25, 0.558], ["Ge", "2e", 0.7673, 0.25, 0.6973], ["S", "2e", 0.5636, 0.25, 0.8685], ["S", "2e", 0.5898, 0.25, 0.4188], ["S", "4f", 0.0097, 0.0046, 0.2582]], "relaxed_in": "r²SCAN", "starting_structure": "a calculated one from the Alexandria database"}, "values": {"filled_shells": {"Pr 5d": {"electrons_per_atom": 1.7, "centre_eV": null, "lower_mark_eV": null, "upper_mark_eV": -1.0}, "Ge 4s": {"electrons_per_atom": 1.1, "centre_eV": -9.98, "lower_mark_eV": -13.8, "upper_mark_eV": -6.7}, "Ge 4p": {"electrons_per_atom": 2.2, "centre_eV": null, "lower_mark_eV": null, "upper_mark_eV": -2.9}, "S 3p": {"electrons_per_atom": 4.7, "centre_eV": -1.96, "lower_mark_eV": -4.4, "upper_mark_eV": -0.6}}, "shares_within_0.3_eV_of_the_valence_band_top_percent": {"S 3p": 97, "Pr 5d": 1, "the rest": 2}, "shares_within_0.3_eV_of_the_conduction_band_bottom_percent": {"Pr 5d": 49, "Ge 4s": 21, "S 3p": 20, "Ge 4p": 1, "the rest": 9}, "shares_of_the_highest_filled_state_percent": {"S 3p": 98, "Pr 5d": 1, "the rest": 1}, "shares_of_the_lowest_empty_state_percent": {"Pr 5d": 52, "S 3p": 20, "Ge 4s": 17, "Ge 4p": 1, "the rest": 10}}, "ground_state": {"method": "r²SCAN", "program": "our DFT code", "energy_above_hull_meV_per_atom": 11, "magnetic_order_without_4f_moments": "none"}, "notes_on_the_results": {"notes": ["Part of Pr 5d lies far down, among the s bands, which pull its lower mark down to −11.1 eV, and can pull its centre too, which comes out at −3.04 eV, so neither is given as a value.", "Part of Ge 4p lies far down, among the s bands, which pull its lower mark down to −12.0 eV, and can pull its centre too, which comes out at −6.25 eV, so neither is given as a value."]}, "run_times": {"this_property": ["Our DFT code, r²SCAN single point with density of states (14 atoms, 4×4×4 k-mesh, 648-point k-mesh for the density of states): 74 s on 16 vCPUs (Intel Xeon)."]}}